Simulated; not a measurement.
{"material": "La on AlGaN₂(000-1)", "family": "contacts to nitride semiconductors", "design": {"semiconductor": "AlGaN2", "face": "(000-1)", "contact": "La"}, "name": "La on AlGaN₂(000-1)", "semiconductor": "AlGaN2", "semiconductor_face": "(000-1)", "contact": "La", "contact_structure": "fcc", "contact_space_group": "Fm-3m", "spin": "none, so any magnetic order is left out", "terminating_element": null, "segregated_element": null, "method": "Periodic cells of alternating semiconductor and contact, each with two interfaces and its own orientation of the contact, which takes the strain. The learned potential PET-MAD chose each cell's endings and arrangement. Our DFT code then relaxed all but the semiconductor's middle in r²SCAN (PAW, 480 eV). A barrier joins r²SCAN's Fermi level to the bulk's HSE06 band edges through the electrostatic potential in that middle, with spin–orbit coupling in the valence edge. It is the named face's, and the interface energy is the mean of that face's and the opposite one's. The interface energy is against the bulk semiconductor and the strained contact, whose strain energy is the learned potential's, at the chemical potentials given, which are in the middle of any range that is left free, and against the pure element for any added atoms. That with no reservoir has each cell at the potentials that favour it least, of those that the two crystals allow with the difference between the two mixed elements held as given. A relaxation has settled once its forces are under 0.12 eV/Å and the next step promises under 0.03 eV, or once they are under 0.35 eV/Å and two steps have gained under 0.03 eV.", "check_against_measurements": {"summary": "This method failed its comparison with measurements on such contacts. Against published electron barriers of 13 contacts on GaN and AlN, it was 1.16 eV off (root mean square), though studies of n-type and p-type layers differ by more than that among themselves. Within one study, the difference between two contacts was 1.00 eV off, which is worse than the 0.42 eV of predicting none. AlGaN₂, BN, most compounds and interface energies are unchecked. That comparison came before the search was made to favour stoichiometric faces, and a rerun of most of its cases was still worse than predicting none. The calculated gaps of GaN and AlN are 3.15 and 5.61 eV, against a measured 3.43 (Liu et al., MRS Proceedings) and 6.02 (Physical Review B 82, 075208, 2010). So these values are this method's, and aren't known to be a real contact's.", "properties": {}}, "notes": ["across this face the ordered alloy is a stack of pure planes, and each face is tried with only three of its four endings, so which parent compound's layer the contact meets, and a surplus of up to a plane, needn't be a preference", "on this polar face the barrier is rough, as the potential's slope in the semiconductor's middle is followed in a straight line to the face", "every interface is clean and at 0 K; the search lets the outer 3 to 4 Å of each crystal mix, which for a reactive metal can take up most or all of the contact, as that may be only 11 Å thick", "the search is short and can miss the lowest arrangement, and the barriers have no image lowering or band bending", "the k-mesh is shifted to leave out the zone's centre, so states at a band's very edge aren't sampled; a negative barrier means that the Fermi level lies in the band, and its size is rough", "VASP supplied the band edges' small steps from the k-mesh to the true extrema, and the spin–orbit shift", "the two mixed elements' chemical potentials differ as the energies of formation of AlN and GaN do, or as nearly as the contact allows", "in choosing the cells, any more or less N than a stoichiometric face has was priced at whichever end of the semiconductor's range of chemical potentials favours it least", "AlGaN₂ is an ordered crystal, which stands for the alloy with equal parts", "the search could add or remove outer atoms, so the element that meets the contact needn't be the one that usually ends this face"], "caution": "Some of these results are doubtful; see the notes after them.", "electron_barrier_eV": 1.69, "hole_barrier_eV": 2.49, "hse06_band_gap_eV": 4.18, "interface_energy_J_per_m2": -0.87, "interface_energy_with_no_reservoir_J_per_m2": -0.63, "values_are": "means over the cells", "cells_without_a_result": 0, "barrier_standard_error_eV": 0.27, "barrier_standard_error_is": "from the 0.27 eV by which such a contact's cells usually scatter", "chemical_potentials_against_the_elements_eV": {"Al": -2.6, "Ga": -0.65, "N": -0.65, "La": 0.0}, "cells": [{"contact_face": "(100)", "contact_strains_percent": [3.1, -0.8], "area_angstrom2": 42.8, "formula": "Al20Ga22La18N44", "electron_barrier_eV": 1.69, "hole_barrier_eV": 2.49, "interface_energy_J_per_m2": -0.87, "rough_electron_barrier_at_the_opposite_face_eV": 0.91, "k_mesh": [6, 4, 1], "largest_force_eV_per_angstrom": 0.085, "relaxation_settled": true, "thickest_mixed_layer_angstrom": 4.7, "contact_atoms": 18, "contact_atoms_over_3.6_angstrom_from_the_semiconductors": 5, "structure_from_the_learned_potential": {"lattice_angstrom": [[4.718, 2.724, 0.0], [-6.291, 5.448, 0.0], [2.764, -2.532, 38.021]], "species": ["La", "N", "La", "La", "Ga", "La", "La", "N", "N", "La", "Ga", "Ga", "N", "N", "N", "N", "N", "Ga", "Ga", "Ga", "Al", "Al", "Al", "Al", "Al", "N", "N", "N", "N", "N", "Ga", "Ga", "Ga", "Ga", "Ga", "N", "N", "N", "N", "N", "Al", "Al", "Al", "Al", "Al", "N", "N", "N", "N", "N", "Ga", "Ga", "Ga", "Ga", "Ga", "N", "N", "N", "N", "N", "Al", "Al", "Al", "Al", "Al", "N", "N", "N", "N", "N", "Ga", "Ga", "Ga", "Ga", "Ga", "N", "N", "N", "N", "N", "Al", "Al", "Al", "Al", "Al", "N", "N", "N", "N", "N", "La", "La", "La", "N", "Ga", "La", "La", "La", "La", "La", "La", "La", "La", "La"], "cartesian_positions_angstrom": [[-1.993, 7.987, -14.871], [-4.362, 6.593, -14.668], [-3.359, 4.908, -13.511], [0.961, 2.886, -13.566], [-2.076, 7.868, -12.016], [-0.479, 5.59, -10.715], [-1.686, 2.234, -10.73], [-3.254, 4.092, -10.117], [0.351, 3.304, -10.114], [-4.22, 6.662, -10.058], [-3.151, 3.704, -8.126], [0.06, 3.59, -8.122], [0.021, 5.436, -7.422], [-1.571, 2.746, -7.426], [-3.118, 5.437, -7.252], [1.58, 2.75, -7.255], [4.654, 2.686, -7.122], [-1.603, 6.428, -8.049], [3.198, 3.567, -8.054], [1.535, 0.883, -7.144], [-3.064, 5.388, -5.336], [-1.566, 2.736, -5.475], [0.014, 5.446, -5.474], [-0.073, -0.043, -5.263], [1.563, 2.822, -5.339], [-4.704, 6.363, -4.902], [-3.139, 3.598, -4.844], [-1.547, 6.327, -4.795], [3.134, 3.668, -4.796], [-0.024, 3.652, -4.845], [-4.718, 6.356, -2.846], [-3.145, 3.632, -2.846], [-1.573, 6.356, -2.846], [3.145, 3.632, -2.846], [0.0, 3.632, -2.846], [-3.145, 5.448, -2.178], [-1.573, 2.724, -2.178], [0.0, 5.448, -2.178], [0.0, 0.0, -2.178], [1.573, 2.724, -2.178], [-3.145, 5.448, -0.286], [-1.573, 2.724, -0.286], [0.0, 5.448, -0.286], [0.0, 0.0, -0.286], [1.573, 2.724, -0.286], [-4.718, 6.356, 0.286], [-3.145, 3.632, 0.286], [-1.573, 6.356, 0.286], [3.145, 3.632, 0.286], [0.0, 3.632, 0.286], [-4.718, 6.356, 2.252], [-3.145, 3.632, 2.252], [-1.573, 6.356, 2.252], [3.145, 3.632, 2.252], [0.0, 3.632, 2.252], [-3.145, 5.448, 2.919], [-1.573, 2.724, 2.919], [0.0, 5.448, 2.919], [0.0, 0.0, 2.919], [1.573, 2.724, 2.919], [-3.145, 5.45, 4.809], [-1.573, 2.722, 4.808], [0.001, 5.449, 4.808], [0.003, 0.003, 4.806], [1.575, 2.722, 4.807], [-4.719, 6.357, 5.402], [-3.146, 3.634, 5.389], [-1.573, 6.362, 5.39], [3.147, 3.627, 5.395], [0.001, 3.628, 5.386], [-1.573, 6.376, 7.337], [-0.002, 3.616, 7.333], [3.15, 3.621, 7.346], [-3.15, 3.636, 7.34], [1.577, 0.915, 7.359], [-0.016, 5.438, 7.992], [-1.583, 2.712, 8.002], [-3.132, 5.457, 8.019], [1.575, 2.731, 8.045], [0.009, 0.011, 8.063], [-0.031, 5.368, 9.843], [-1.631, 2.714, 9.866], [-3.093, 5.461, 9.884], [1.556, 2.755, 9.921], [0.042, 0.063, 9.949], [-3.19, 3.626, 10.472], [-0.055, 3.593, 10.533], [-4.635, 6.377, 10.602], [-1.553, 6.396, 10.613], [3.152, 3.642, 10.628], [-4.536, 4.07, 12.396], [2.991, 1.917, 12.566], [-0.595, 2.458, 12.73], [0.223, 0.348, 13.381], [1.029, 4.906, 14.663], [-5.408, 5.224, 15.537], [-1.739, 4.291, 15.876], [2.254, 2.958, 16.55], [-0.287, 1.832, 18.738], [-2.905, 6.407, 18.624], [0.785, 5.448, 18.332], [2.221, 2.962, 21.129], [-5.399, 5.254, 21.314], [-1.535, 4.018, 21.049]]}, "structure_relaxed_in_r2scan": {"lattice_angstrom": [[4.718, 2.724, 0.0], [-6.291, 5.448, 0.0], [2.72, -2.588, 38.586]], "species": ["La", "N", "La", "La", "Ga", "La", "La", "N", "N", "La", "Ga", "Ga", "N", "N", "N", "N", "N", "Ga", "Ga", "Ga", "Al", "Al", "Al", "Al", "Al", "N", "N", "N", "N", "N", "Ga", "Ga", "Ga", "Ga", "Ga", "N", "N", "N", "N", "N", "Al", "Al", "Al", "Al", "Al", "N", "N", "N", "N", "N", "Ga", "Ga", "Ga", "Ga", "Ga", "N", "N", "N", "N", "N", "Al", "Al", "Al", "Al", "Al", "N", "N", "N", "N", "N", "Ga", "Ga", "Ga", "Ga", "Ga", "N", "N", "N", "N", "N", "Al", "Al", "Al", "Al", "Al", "N", "N", "N", "N", "N", "La", "La", "La", "N", "Ga", "La", "La", "La", "La", "La", "La", "La", "La", "La"], "cartesian_positions_angstrom": [[-1.987, 8.117, -15.22], [-4.364, 6.702, -14.961], [-3.394, 5.061, -13.826], [0.981, 3.023, -13.967], [-1.888, 7.956, -12.273], [-0.389, 5.67, -10.703], [-1.57, 2.277, -10.777], [-3.188, 4.02, -10.078], [0.347, 3.336, -10.073], [-4.028, 6.864, -10.23], [-3.133, 3.704, -8.113], [0.068, 3.592, -8.107], [0.025, 5.441, -7.41], [-1.562, 2.75, -7.393], [-3.126, 5.441, -7.237], [1.585, 2.736, -7.245], [4.653, 2.693, -7.135], [-1.614, 6.428, -8.089], [3.19, 3.588, -8.096], [1.523, 0.872, -7.314], [-3.092, 5.407, -5.346], [-1.566, 2.733, -5.474], [0.012, 5.447, -5.483], [-0.056, -0.032, -5.286], [1.568, 2.788, -5.351], [-4.708, 6.361, -4.84], [-3.141, 3.606, -4.825], [-1.551, 6.331, -4.787], [3.135, 3.661, -4.784], [-0.016, 3.648, -4.827], [-4.718, 6.356, -2.846], [-3.145, 3.632, -2.846], [-1.573, 6.356, -2.846], [3.145, 3.632, -2.846], [0.0, 3.632, -2.846], [-3.145, 5.448, -2.178], [-1.573, 2.724, -2.178], [0.0, 5.448, -2.178], [0.0, 0.0, -2.178], [1.573, 2.724, -2.178], [-3.145, 5.448, -0.286], [-1.573, 2.724, -0.286], [0.0, 5.448, -0.286], [0.0, 0.0, -0.286], [1.573, 2.724, -0.286], [-4.718, 6.356, 0.286], [-3.145, 3.632, 0.286], [-1.573, 6.356, 0.286], [3.145, 3.632, 0.286], [0.0, 3.632, 0.286], [-4.718, 6.356, 2.252], [-3.145, 3.632, 2.252], [-1.573, 6.356, 2.252], [3.145, 3.632, 2.252], [0.0, 3.632, 2.252], [-3.145, 5.448, 2.919], [-1.573, 2.724, 2.919], [0.0, 5.448, 2.919], [0.0, 0.0, 2.919], [1.573, 2.724, 2.919], [-3.144, 5.45, 4.816], [-1.574, 2.721, 4.816], [-0.001, 5.448, 4.817], [0.004, 0.002, 4.814], [1.575, 2.72, 4.814], [-4.716, 6.355, 5.395], [-3.146, 3.634, 5.381], [-1.573, 6.362, 5.386], [3.148, 3.626, 5.385], [0.002, 3.628, 5.377], [-1.575, 6.373, 7.353], [0.0, 3.615, 7.338], [3.154, 3.619, 7.35], [-3.151, 3.64, 7.346], [1.581, 0.909, 7.369], [-0.01, 5.437, 7.971], [-1.584, 2.713, 7.976], [-3.132, 5.453, 8.016], [1.579, 2.728, 8.017], [0.011, 0.01, 8.046], [-0.022, 5.368, 9.842], [-1.639, 2.713, 9.858], [-3.1, 5.459, 9.921], [1.564, 2.742, 9.919], [0.039, 0.046, 9.964], [-3.19, 3.621, 10.464], [-0.052, 3.583, 10.479], [-4.646, 6.38, 10.576], [-1.536, 6.381, 10.562], [3.15, 3.64, 10.585], [-4.607, 3.99, 12.44], [2.902, 2.004, 12.7], [-0.637, 2.484, 12.698], [0.207, 0.287, 13.398], [1.192, 4.598, 14.483], [-5.484, 5.465, 15.608], [-1.628, 4.109, 15.908], [2.157, 3.067, 16.842], [-0.427, 2.051, 18.834], [-2.88, 6.286, 18.674], [0.747, 5.49, 18.499], [2.144, 2.975, 21.207], [-5.494, 5.349, 21.615], [-1.566, 4.115, 21.273]]}}], "notes_on_the_results": {"notes": ["in its cell the two crystals have mixed, so the interface isn't abrupt: the barrier there is that of the mixed layer found, and not of the contact's own crystal and face, and the interface energy includes the heat of that reaction, as far as this thin cell and short search let it go", "the search could add or remove atoms at the chemical potentials given, as if from a reservoir, and the interface energy includes what that gained; had the two crystals been their only source, with pure elements left over or the alloy's proportions shifted, the same cells would give −0.63 J/m², or less if those elements reacted in turn"]}, "run_times": ["structure search with the learned potential PET-MAD, 2 runs (83 to 104 atoms): 335 to 551 s each on 16 vCPUs (AMD EPYC).", "r²SCAN relaxation in our DFT code (104 atoms): 177 s on 16 vCPUs (AMD EPYC).", "r²SCAN single point in our DFT code (104 atoms): 323 s on 16 vCPUs (AMD EPYC)."]}